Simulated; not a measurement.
{"property": "adsorption energy", "adsorbate": "Ti(NMe2)4", "adsorbate_name": "tetrakis(dimethylamido)titanium", "adsorbate_formula": "C8H24N4Ti", "surface": "bare θ-TaN(0001), ending in Ta", "series": ["Adsorption of the compounds M(NMe2)4 on bare θ-TaN(0001), ending in Ta, changing the central atom M"], "definition": "The energy of the slab with one adsorbate, less those of the relaxed clean slab and the free adsorbate, so that a negative one means binding. It has no zero-point, thermal or spin–orbit term.", "method": "Plane-wave PAW DFT, with a dipole correction and Gaussian smearing of 0.2 eV, extrapolated to none. r²SCAN+rVV10 relaxed the slabs at a cutoff of 570 eV with a shifted 2×2 mesh, and their energies are single points with a shifted 3×3 mesh. rev-vdW-DF2 and vdW-DF2 each relaxed the lowest structure and its references again, with no search of its own (so a looser form may be lower in it) and with the slab scaled to its own lattice, at 510 eV (570 for vdW-DF2). The free adsorbate is in a box, at Γ with 0.01 eV of smearing, relaxed from a conformer that the learned potential OrbMol chose. The DFT code's cutoffs are the middle of a smooth edge, and its single points have its search for lower electronic states. The slab's runs have no spin, and that with the adsorbate was tested for a magnetic state.", "slab": "The slab was cut from the bulk crystal, with 7 atomic layers, and Ta outermost on both sides. The lowest 3 are held at the bulk's places. Its cell has 48 Ta and 36 N, and one adsorbate on one side, which is 1.12 per nm².", "search": "The learned potential PET-MAD with D3 and another learned potential proposed poses from 240 starts and 48 further moves. DFT took a few steps in 11 trials, and went on to relax 5. The search was for the whole molecule, and didn't look for its reactions, whose products may lie much lower. Starts were put in contact, so a barrier may lie between the gas and a structure here.", "known_errors": "Against 5 measured energies of small molecules on RuO₂, IrO₂ and TiN, r²SCAN+rVV10 failed our check. It missed them by 0.47 eV on average (41% of their mean), mostly binding too strongly. The other methods' errors in the energies were 31% in rev-vdW-DF2, 17% in vdW-DF2 and 36% in RPBE. None of those adsorbates had Ti. Against the RPA on its own structures, on Cu, Ru, Mo and TiN, r²SCAN+rVV10 bound molecules more strongly by 0.42 eV on average (44%, in 38 cases), and atoms and radicals by 0.45 eV (12%, in 17). rev-vdW-DF2 did so by 21% and 13%. In 70 random cases, two searches that were at least as thorough as this one differed by over 0.05 eV in five (by up to 1.2 eV, or about 50%), and in a sixth only one of them found a minimum with the molecule whole. So a lower structure is missed in a few per cent or more. In 25 cases, 1.3 to 2 times the area moved the energy by 0.02 eV on average (1%), and 0.19 at most. On ten metallic faces two more held layers moved CO's and O's energies by 0.06 eV on average (2%), and by 0.13 at most.", "notes": ["θ-TaN has the structure of WC, and isn't the usual hexagonal phase, ε. Barrier films are mostly cubic or amorphous.", "The energies here count from a higher, metastable form."], "doubts": ["Some of these results are doubtful; see the notes after them."], "adsorption_energy_eV": {"r²SCAN+rVV10": -3.83, "rev-vdW-DF2": -3.28, "vdW-DF2": -1.91}, "agreement": "The 3 functionals agree on the sign. They span 1.92 eV, or 50% of r²SCAN+rVV10's value.", "lower_product_from_another_start": {"about": "So in r²SCAN+rVV10 the whole adsorbate is at best metastable. The barrier to this wasn't calculated and may be high, and other products may lie lower.", "binding": "It is split into C8H23N4Ti (bonded to the surface's Ta) and H (bonded to the surface's Ta). Within the adsorbate 2 C–H bonds opened and 1 Ti–H bond formed.", "energy_from_the_same_zero_eV": {"r²SCAN+rVV10": -6.3, "rev-vdW-DF2": -5.54, "vdW-DF2": -3.66}}, "log10_of_the_desorption_rate_per_s": {"about": "Only an estimate, which takes the binding energy for the barrier. Its prefactor of 1e16 per second is assumed, and could be off by two or three powers of ten. Each 0.1 eV of error in the energy is about another, and r²SCAN+rVV10 mostly binds too strongly, so the true rate is probably higher, and may lie outside the range. A reaction may come first.", "150 °C": {"r²SCAN+rVV10": -30, "range_over_the_functionals": [-30, -7]}, "300 °C": {"r²SCAN+rVV10": -18, "range_over_the_functionals": [-18, -1]}}, "in_r²SCAN+rVV10": {"geometry": {"about": "A bond here is a distance within 0.4 Å of the sum of two covalent radii, or 0.3 Å with H.", "binding": "3 of its N are each bonded to 1 Ta of the surface.", "bonds_to_the_surface": {"adsorbate N (which had bonds to 2 C and 1 Ti) to surface Ta (which had 3 N among its neighbours)": {"ang": [2.27, 2.27, 2.27], "bond_index_ICOBI": [0.47, 0.48, 0.48]}}, "height_of_its_lowest_N_over_the_outermost_Ta_ang": 2.3, "its_most_changed_bonds_free_and_adsorbed_ang": {"Ti–N": [[1.913, 2.101], [1.913, 2.081], [1.913, 2.08], [1.913, 1.983]], "C–N": [[1.447, 1.468], [1.447, 1.467], [1.442, 1.461], [1.442, 1.46]], "C–H": [[1.1, 1.121], [1.101, 1.121], [1.101, 1.119], [1.101, 1.118]]}, "largest_move_in_the_slab_but_for_H_ang": {"Ta": 0.09}, "shortest_distance_to_its_periodic_images_ang": 3.24}, "parts_of_the_energy_eV": {"straining_the_slab": 0.3, "straining_the_adsorbate": 1.94, "between_its_periodic_images_without_the_slab": -0.08, "joining_the_two_in_those_shapes": -5.99}, "rVV10's_term_within_the_whole_eV": -1.38, "bader_charges_e": {"net_on_the_adsorbate's_atoms": -0.81, "at_its_closest_bonds_before_and_after": {"adsorbate N (which had bonds to 2 C and 1 Ti)": [-1.22, -1.25], "surface Ta (which had 3 N among its neighbours)": [0.79, 0.95]}}, "dipole_of_the_free_adsorbate_debye": 0.01, "work_function_clean_and_covered_eV": [5.23, 3.16], "d_band_centre_of_the_clean_site_from_the_fermi_level_eV": {"Ta": 1.42}, "structure": {"about": "In Å, from the slab's nearest atom, with z along the outward normal.", "cell_ang": [[10.15, 0.0, 0.0], [-5.075, 8.79, 0.0], [0.0, 0.0, 33.0]], "adsorbate": ["Ti -0.86 -1.48 2.47", "C -1.45 -2.52 5.10", "N -0.81 -1.39 4.45", "C -0.31 -0.51 5.47", "H -0.75 -3.07 5.75", "H -2.29 -2.19 5.75", "H -1.86 -3.23 4.39", "H -1.13 -0.15 6.12", "H 0.19 0.36 5.06", "H 0.41 -1.03 6.13", "C -0.44 -4.54 2.68", "N 0.17 -3.28 2.25", "C 1.48 -3.26 2.90", "H 0.11 -5.41 2.24", "H -0.35 -4.69 3.77", "H -1.49 -4.63 2.40", "H 1.37 -3.30 3.99", "H 2.05 -2.37 2.63", "H 2.08 -4.13 2.58", "C -3.71 -2.66 2.68", "N -2.93 -1.50 2.25", "C -3.56 -0.35 2.90", "H -3.25 -3.61 2.40", "H -4.74 -2.62 2.24", "H -3.88 -2.66 3.76", "H -3.08 0.58 2.64", "H -4.62 -0.27 2.58", "H -3.55 -0.47 4.00", "C 1.57 0.39 2.71", "N 0.18 0.33 2.24", "C -0.45 1.56 2.70", "H 2.15 -0.47 2.41", "H 2.07 1.31 2.30", "H 1.64 0.49 3.80", "H -1.50 1.63 2.39", "H -0.41 1.68 3.79", "H 0.09 2.45 2.29"], "nearest_atoms_of_the_slab": ["Ta 0.00 0.00 0.00", "Ta -2.57 -1.45 0.01", "Ta 0.02 -2.95 0.01", "Ta -5.11 -2.93 -0.08", "Ta 0.02 -5.89 -0.08", "Ta 0.01 2.95 -0.08", "Ta 2.55 1.48 -0.08", "Ta -2.57 1.51 -0.11", "Ta -2.57 -4.45 -0.10", "Ta 2.59 -1.47 -0.11", "Ta 2.57 -4.41 -0.10", "Ta -5.11 0.02 -0.10"]}}, "as_the_other_functionals_relaxed_it": {"rev-vdW-DF2": {"lattice_longer_by_percent": 0.3, "bond_from_its_N_to_Ta_ang": 2.27}, "vdW-DF2": {"lattice_longer_by_percent": 2.7, "bond_from_its_N_to_Ta_ang": 2.35}}, "orbital_levels_from_the_vacuum_eV": {"about": "An empty level within 1.2 eV of the vacuum is left out.", "r²SCAN+rVV10": {"free_adsorbate": {"highest_filled": -4.76, "lowest_empty": -1.29}}}, "notes_on_the_results": {"doubts": ["In r²SCAN+rVV10, the DFT code gave the warning unconfirmed_nonmagnetic_state for the slab with the adsorbate."]}, "runs_below": "They are those on the slab with its adsorbate, and any that ran out of memory. The references' had like inputs, and are left out with their warnings. The first steps were stopped after six on purpose, which the DFT code can call a failure.", "run_times": ["run in the DFT code that needed more memory, 2 runs: 79 to 1,112 s each on 8 vCPUs (AMD EPYC).", "relaxations with a learned potential, and not DFT (121 atoms): 45 s on one shared H100.", "search for poses with the learned potential PET-MAD-S 1.6.0 and D3 (121 atoms): 2,263 s on 16 vCPUs (AMD EPYC).", "r²SCAN+rVV10 first steps from several poses in the DFT code, 3 runs (121 atoms): 2,947 to 4,199 s each on 8 vCPUs (Intel Xeon).", "r²SCAN+rVV10 relaxation, 5 runs (121 atoms): 430 to 1,249 s each on 8 vCPUs (AMD EPYC, Intel Xeon).", "r²SCAN+rVV10 single point (121 atoms): 6,583 s on 16 vCPUs (AMD EPYC).", "r²SCAN+rVV10 single point (121 atoms): 3,085 s on 8 vCPUs (Intel Xeon).", "rev-vdW-DF2 relaxation, 2 runs (121 atoms): 1,331 to 1,939 s each on 8 vCPUs (Intel Xeon).", "rev-vdW-DF2 single point, 2 runs (121 atoms): 187 to 673 s each on 8 vCPUs (AMD EPYC, Intel Xeon).", "vdW-DF2 relaxation, 2 runs (121 atoms): 600 to 802 s each on 8 vCPUs (AMD EPYC, Intel Xeon).", "vdW-DF2 single point, 2 runs (121 atoms): 228 to 405 s each on 8 vCPUs (AMD EPYC, Intel Xeon)."]}